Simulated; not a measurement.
{"formula": "MoN", "space_group": "P-6m2", "property": "lattice thermal conductivity", "of": {"temperature_K": 300}, "method": {"name": "the phonons' Boltzmann equation with three-phonon, four-phonon and isotope scattering but none by electrons, and wave-like tunnelling between branches, on forces from r²SCAN", "program": "The DFT code, phono3py 4.13 and FourPhonon 1.3, with our own scripts for the force constants", "known_error": "In our test on six metals, against the lattice's part in published calculations that have the electrons' scattering, three came within 15% and three were about 2 to 4 times too high, and four carbides and nitrides that we checked for their high values were 4 to 9 times too high."}, "notes": ["The conductivity is a mean over directions, for the perfect lattice as it is at 0 K, whether or not that survives to this temperature.", "The force constants were fitted to the forces in 86 randomly displaced supercells, without the long-range forces of Born charges, which need a gap.", "In r²SCAN the crystal has no gap, or one of under 0.1 eV. Heat that electrons carry, which is most of a good metal's, is left out, and so is their scattering of phonons. In our test, InAs, InSb and black phosphorus, whose calculated gaps are under 0.1 eV, came within 13% of their measured conductivities. Cu, TiC and θ-TaN came within 15% of the lattice's part in published calculations that have that scattering, but W was 4 times as high. Al was about 2 to 3.5 times as high as published even without it. TiN, HfN, TaC and NbC, which were checked for their high values, were 4 to 9 times as high as published lattice parts.", "The strongest bonds set the cubic forces' share, which says little of a loosely held atom.", "The carriers' medians are weighted by the heat that each mode carries, and that of the free path needn't be the product of the other two. These medians follow whichever modes still carry the heat, so more scattering can raise them.", "Branches are counted from the lowest at each wavevector.", "The phonons' mesh has 9,261 wavevectors, and a listed mode's share of the heat is that of all its equivalent wavevectors together. The modes nearest Γ also stand for the longer waves that the mesh misses, so their shares, and those of the lowest frequencies, depend on the mesh.", "Tunnelling between branches is in the conductivity, and is left out of the shares of the heat and of the medians. Tunnelling isn't calculated again for any figure in grains, with one isotope or without four-phonon scattering.", "The grains' walls are taken to scatter every phonon.", "The heat capacity and the diffusivity too are the vibrations' alone.", "The supercells' electrons are smeared by 0.2 eV, which weakens any anomaly that comes from the Fermi surface.", "Wavevectors q are in the reciprocal axes of the conventional cell."], "caution": "The crystal's structure or ground state is in some doubt; see the notes after the results.", "structure": {"cell": {"a": 2.862, "c": 2.84}, "sites": [["Mo", "1a", 0, 0, 0], ["N", "1d", "1/3", "2/3", 0.5]], "relaxed_in": "r²SCAN", "starting_structure": "a calculated one from the Open Quantum Materials Database"}, "values": {"conductivity_W_per_m_K": 15, "conductivity_by_axis_W_per_m_K": {"a": 13, "b": 13, "c": 20}, "isotopically_pure_conductivity_W_per_m_K": 17, "conductivity_in_100_nm_grains_W_per_m_K": 11, "lattice_thermal_diffusivity_mm2_per_s": 4.7, "isochoric_heat_capacity_MJ_per_m3_K": 3.3, "heat_carriers": {"median_free_path_nm": 22, "median_speed_km_per_s": 4.2, "median_lifetime_ps": 5.1, "percent_of_heat_capacity_that_carries_half_the_heat": 2.2}, "frequency_below_which_heat_is_carried_cm-1": {"50%": 138, "90%": 231}, "percent_of_heat_by_frequency_cm-1": {"0 to 50": 7, "50 to 100": 23, "100 to 150": 25, "150 to 200": 27, "200 to 250": 10, "250 to 300": 3, "over 300": 5}, "percent_of_heat_by_branch": {"1": 21, "2": 36, "3": 38, "4": 4, "5": 1, "6": 0}, "modes_that_carry_the_most_heat": [{"branch": 3, "at": "q = (1/21, 0, 0)", "equivalent_wavevectors": 6, "frequency_cm-1": 52, "speed_km_per_s": 8.1, "lifetime_ps": 41, "percent_of_heat": 4.3}, {"branch": 3, "at": "q = (0, 0, 1/21)", "equivalent_wavevectors": 2, "frequency_cm-1": 51, "speed_km_per_s": 9.1, "lifetime_ps": 98, "percent_of_heat": 4.1}, {"branch": 2, "at": "q = (1/21, 0, 1/21)", "equivalent_wavevectors": 12, "frequency_cm-1": 42, "speed_km_per_s": 4.8, "lifetime_ps": 55, "percent_of_heat": 3.4}, {"branch": 3, "at": "q = (1/21, 0, 1/21)", "equivalent_wavevectors": 12, "frequency_cm-1": 67, "speed_km_per_s": 7.7, "lifetime_ps": 11, "percent_of_heat": 1.8}, {"branch": 2, "at": "q = (1/21, 0, 0)", "equivalent_wavevectors": 6, "frequency_cm-1": 31, "speed_km_per_s": 4.8, "lifetime_ps": 40, "percent_of_heat": 1.5}, {"branch": 3, "at": "q = (1/21, 1/21, 0)", "equivalent_wavevectors": 6, "frequency_cm-1": 89, "speed_km_per_s": 7.8, "lifetime_ps": 18, "percent_of_heat": 1.3}, {"branch": 3, "at": "q = (1/21, 0, 1/7)", "equivalent_wavevectors": 12, "frequency_cm-1": 151, "speed_km_per_s": 7.6, "lifetime_ps": 12, "percent_of_heat": 1.3}, {"branch": 3, "at": "q = (1/21, 0, 2/21)", "equivalent_wavevectors": 12, "frequency_cm-1": 107, "speed_km_per_s": 8.1, "lifetime_ps": 9.2, "percent_of_heat": 1.3}], "heat_capacity_weighted_anharmonic_linewidth_percent_of_frequency": 3.0, "cubic_forces_at_classical_thermal_displacements_percent_of_harmonic": 18, "four_phonon_percent_of_heat_carrying_phonons_scattering": 2, "tunnelling_percent_of_conductivity": 1}, "measured": ["Measured on MoN (phase not stated): thermal conductivity 16 W/(m K) (ceramic, 298 K, pressed and sintered)."], "ground_state": {"method": "r²SCAN", "program": "dft", "energy_above_hull_meV_per_atom": 140, "magnetic_order": "none"}, "notes_on_the_results": {"notes": ["The conductivity would be 2% higher without four-phonon scattering, and 4% lower in the relaxation-time approximation.", "Our own correction for the longest sound waves, which phono3py's mesh samples poorly, gives 7% of the conductivity.", "A separate calculation of its harmonic spectrum, by frozen waves, found no imaginary mode at its own wavevectors.", "The remaining notes are on the crystal's structure and ground state.", "Another structure of this formula, a measured one (COD 1532798) in space group P6_3mc, lies 107 meV per atom below the crystal."]}, "run_times": {"this_property": ["Drawing of randomly displaced supercells: 1 s on 4 vCPUs (Intel Xeon).", "r²SCAN single point, 84 runs: from 7 s (18 atoms, 108 k-points) to 34 s (30 atoms, 180 k-points) on 16 vCPUs, summing to 19 min.", "r²SCAN single point, 6 runs: from 16 s (16 atoms, 90 k-points) to 22 s (18 atoms, 90 k-points) on 4 vCPUs (AMD EPYC), summing to 1.9 min.", "phono3py and FourPhonon, phonon Boltzmann transport with three-phonon scattering and randomly sampled four-phonon processes, after a fit of force constants to given forces (2 atoms, 9,261 three-phonon q-points): 6.1 min on 16 vCPUs (AMD EPYC).", "Together these used 6.7 vCPU-hours."]}}